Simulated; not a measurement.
{"formula": "CmF3", "space_group": "P6_3/mmc", "property": "band gap", "method": {"name": "HSE06, without phonons or spin–orbit coupling, but for the values that name the coupling", "program": "dft", "known_error": "We have no test on such magnets, and in our tests on four magnetic dioxides of actinides HSE06 missed the measured gap by 0.3 eV on average."}, "notes": ["The least direct gap is taken within one spin.", "That is with the moments along c, and is only an estimate, since a magnet's band edges may be other states in the two methods.", "The remaining notes are on the crystal's structure and ground state.", "Nearly all the compounds of Cm from which the hull is built are copies of like elements' compounds, so a missing competing phase is likelier than usual.", "r²SCAN can choose the wrong magnetic order, or give one to a crystal that really has none."], "caution": "The crystal's structure or ground state is in some doubt; see the notes after the results.", "values": {"band_gap_eV": 7.31, "gap_type": "between opposite spins", "valence_top_at": "Γ", "conduction_bottom_at": "K", "least_direct_gap_eV": 7.53, "least_direct_gap_at": "Γ", "band_gap_with_spin_orbit_eV": 6.42}, "structure": {"cell": {"a": 4.063, "c": 7.209}, "sites": [["Cm", "2c", "1/3", "2/3", 0.25], ["F", "2b", 0, 0, 0.25], ["F", "4f", "1/3", "2/3", 0.5795]], "relaxed_in": "r²SCAN", "starting_structure": "a guess, made by putting other elements into another crystal's structure, with its cell estimated from like compounds, by learned potentials and a fit to DFT's volumes"}, "ground_state": {"method": "r²SCAN", "program": "dft", "energy_above_hull_meV_per_atom": 34, "band_gap_eV": 4.55, "band_gap_with_spin_orbit_eV": 3.67, "magnetic_order": "ferromagnetic", "kind_of_order_is_decided_in_this_method": false}, "notes_on_the_results": {"notes": ["The valence top is in the majority spin, and the conduction bottom in the other.", "The gap with spin–orbit coupling is HSE06's, less the 0.89 eV that the coupling takes from the gap in r²SCAN on this structure.", "The remaining notes are on the crystal's structure and ground state.", "The crystal lies 34 meV per atom above another structure of this formula, one built by analogy with a form of SmF₃, in space group Pnma.", "The magnetic order is undecided, since the lowest states are too close to rank with confidence.", "The gap depends on the order: in r²SCAN and on the same k-points, another state, with opposed spins and no net moment, has a gap that is 0.16 eV wider."]}, "run_times": {"this_property": ["HSE06 single point with band energies (8 atoms, 75 k-points, bands at 5 k-points, spin-polarised): 61 s on 16 vCPUs (Intel Xeon)."]}}